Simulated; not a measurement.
{"formula": "FrNa2TaSe4", "space_group": "I-42m", "property": "refractive index and optical absorption", "method": {"name": "r²SCAN+rVV10 by independent particles, moved to HSE06's gap, without excitons, local fields, phonons or spin–orbit coupling", "program": "dft", "known_error": "In our tests on 54 crystals with direct gaps over 1.2 eV, it missed the refractive index measured below the gap by 3% on average, while Abbe numbers were about a quarter too high, and absorption near the edge was often only half the measured."}, "notes": ["The onsets share the error of HSE06's gap. In our tests on 150 semiconductors to which it gave 1 to 4 eV, HSE06 missed the measured gap by 0.3 eV on average, and was up to about 1 eV too narrow in ionic ones.", "Coordinates of k are in the reciprocal axes of the conventional cell.", "The remaining notes are on the crystal's structure and ground state.", "Nearly all the compounds of Fr from which the hull is built are copies of like elements' compounds, so a missing competing phase is likelier than usual.", "The gap in r²SCAN+rVV10 is typically 20 to 30% too narrow, by our tests."], "caution": "Some of these results are doubtful; see the notes after them.", "values": {"refractive_index_at_long_wavelengths": 2.14, "electronic_permittivity": 4.57, "refractive_index_at_589_nm": 2.29, "birefringence_at_long_wavelengths": 0.005, "birefringence_at_589_nm": 0.001, "abbe_number": 8.7, "onset_of_direct_absorption_at_1_per_μm_eV": 2.94, "onset_above_band_gap_eV": 0.01, "onset_of_direct_absorption_at_10_per_μm_eV": 3.28, "direct_absorption_at_589_nm_per_μm": 0, "efficiency_of_an_ideal_solar_cell_0.5_μm_thick_by_direct_absorption_percent": 5.3}, "structure": {"cell": {"a": 7.566, "c": 9.255}, "sites": [["Fr", "2a", 0, 0, 0], ["Na", "4d", 0, 0.5, 0.25], ["Ta", "2b", 0, 0, 0.5], ["Se", "8i", 0.1834, 0.1834, 0.3506]], "relaxed_in": "r²SCAN+rVV10", "starting_structure": "a guess, made by putting other elements into another crystal's structure, with its cell estimated from like compounds, by learned potentials and a fit to DFT's volumes"}, "ground_state": {"method": "r²SCAN+rVV10", "program": "dft", "energy_above_hull_meV_per_atom": 30, "magnetic_order": "none"}, "notes_on_the_results": {"notes": ["Every transition is moved up by 0.54 eV, which makes the least direct gap 2.93 eV, as in HSE06. That is also its band gap, to within 0.02 eV.", "The transition across r²SCAN+rVV10's least direct gap, at the zone-boundary point k = (0, 0, 1), is allowed: its Kane energy 2|p|²/m is 1.56 eV, as a mean over polarisations (0.80 across c and 3.1 along c). That is summed over the 3 transitions within about 0.03 eV of the lowest.", "The polarisations' onsets lie close together: their spread, from where one reaches 1 per μm to where all do, is 0.04 eV.", "Up to 10 eV, the mean ε₂, smoothed by 0.1 eV, has 5 peaks, of which the lowest in energy and the most prominent are 4.2 at 3.7 eV, 6.2 at 4.5 eV, 5.3 at 5.4 eV and 5.9 at 7.2 eV.", "Sunlight (AM1.5G) offers 2.3 mA/cm² above the band gap of 2.92 eV, of which a film 500 nm thick on a mirror, with no reflection at its front, absorbs 2.2. With only the radiative loss of a perfect absorber with that gap, a film's efficiency would be 5.3%.", "Spin–orbit coupling, which is left out, narrows the least direct gap by 0.07 eV, and may move the onsets by as much."]}, "run_times": {"this_property": ["HSE06 single point with band energies (8 atoms, 45 k-points, bands at 5 k-points): 22 s on 16 vCPUs (AMD EPYC).", "r²SCAN+rVV10 single point with independent-particle optics, 2 runs (8 atoms, 75 k-points): 26 s (1 k-point for the optics, 22 empty bands) and 1.9 min (51 empty bands, k·p interpolation between the k-points) on 4 vCPUs (AMD EPYC).", "Together these used 15 vCPU-minutes."]}}